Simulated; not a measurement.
{"title": "Diffusion of Si through PtAl₂, by Al vacancies", "series": ["Guests in PtAl₂, on the Al site", "Si in intermetallic compounds, on a host atom's site"], "method": "Plane-wave PAW DFT in our DFT code, in a neutral periodic cell of the ideal crystal, of fixed size, at 0 K, with no zero-point energy or spin–orbit coupling. The learned potential PET-OMat-S 1.0 proposed starting structures, and gives none of the values. r²SCAN relaxed them with quicker settings: a 2×2×2 k-mesh, a smearing of 0.2 eV, coarser grids, larger cores for a host's late metals, and plane waves that fade out around 390 eV. r²SCAN's energies are single points at those structures, on a 6×6×6 mesh (interpolated from a coarser one) with that cutoff at 570 eV and a search for lower electronic and magnetic states, and are extrapolated from a smearing of 0.1 eV to none. PBEsol, RPBE and optB86b-vdW gave single points on the coarse mesh, with spin only where r²SCAN has moments and with those structures stretched to each one's own lattice, and take r²SCAN's correction for the mesh.", "search": "The potential found 13 forms and tried 48 paths between them. r²SCAN then made 14 relaxations, screened the saddles that could matter by single points, and made 2 climbing-image elastic bands, from bent starts. No saddle's vibrations were calculated. The search allows one vacancy, within 5.4 Å of the guest, and at most one host atom on a wrong site, so it leaves out clusters of vacancies. This is diffusion through the perfect lattice, while in a real film grain boundaries are often much faster.", "definitions": "The migration barrier is the highest saddle of the lowest path found on which the guest can travel without end, over the defect's lowest form. The pair has to travel as a whole, so the vacancy must also get round the guest, or leave it and come back. A binding energy is positive where the two attract. The activation energies are the highest saddle over the lone guest on its site, with and without the cost of making the vacancy, and hold at low temperature while few guests are paired. But where a vacancy costs less than the binding energy, most guests on these sites are paired in equilibrium, so the one with equilibrium vacancies counts from the pair, and equals the migration barrier. Clusters aren't allowed for. A guest that prefers another sort of site has to pay that difference too. A removed host atom goes to a reservoir at either of two limits. Each is where the host meets that pure element (face-centred cubic Pt; face-centred cubic Al) or, if that comes first, where the other element's vacancies cost nothing. Each method has its own limits, which are named as in r²SCAN. These are outer bounds, which ignore antisites, the host's other compounds and any that the guest would form. A relaxation volume is by how much the defect would swell a free crystal, and directions are on the conventional cell's three axes.", "known_errors": "Against measurements, the main method's activation energies with equilibrium vacancies, taken at a pure element's chemical potential or midway between the two and not at these records' narrower limits, were 51% off on average (2.25 eV, and at worst 101% too high, for Mo in MoSi₂) for 10 cases in TiC, ZrC, NbC, NiAl, MoSi₂, TiSi₂, CoSi₂ and TiN, and 9 were too high. That misses our mark for the values. The other functionals erred alike. The cell's size and the search's limits explain a part. The rest, which wasn't tested, is probably that real samples are off stoichiometry, and diffuse by clusters of defects or along boundaries. So diffusion in a real film may be many decades faster. The barrier wasn't checked apart from the other terms. In tests, a final mesh 1.6 times as dense moved 9 barriers by 0.01 eV on average (0.4% of their size, and 0.03 eV at most), and 21 vacancies' formation energies by 0.03 eV on average (1.4% of their size, and 0.13 eV at most). Cells of twice the size moved 14 barriers by 0.09 eV on average (3.0% of their size, and 0.39 eV at most), and 12 vacancies' formation energies by 0.07 eV on average (2.3% of their size, and 0.29 eV at most). VASP in our DFT code's place moved 7 barriers by 0.01 eV on average (0.3% of their size, and 0.02 eV at most), and 4 vacancies' formation energies by 0.01 eV on average (0.3% of their size, and 0.02 eV at most). The search can miss a lower path or form. Of 53 routes that a test searched again, twice as hard and with other potentials, 4 ended with a saddle or a resting form over 0.1 eV lower, and 2 with one that much higher, by up to 23% of the barrier. Binding energies are less sure in proportion. The denser mesh moved 7 of them by 0.03 eV on average (9% of their size, and 0.06 eV at most), and the larger cells moved 10 by 0.04 eV (10%, and 0.14 eV at most).", "host": {"name": "PtAl₂", "structure": "fluorite", "space_group": "Fm-3m (225)", "r²SCAN lattice constants, Å": [5.906, 5.906, 5.906], "r²SCAN bulk modulus, GPa": 141, "supercell": "96 sites, at least 11.81 Å from their images", "formation energy, eV per atom": {"r²SCAN": -0.97, "PBEsol": -0.87, "RPBE": -0.88, "optB86b-vdW": -0.88}, "r²SCAN mean Bader charges, e": {"Pt": -4.03, "Al": 2.02}, "r²SCAN chemical potentials, in eV from the pure elements'": {"Pt-rich": {"Pt": 0.0, "Al": -1.45}, "Al-rich": {"Pt": -2.9, "Al": 0.0}}}, "values": {"migration barrier, eV": {"r²SCAN": 1.52, "PBEsol": 1.44, "RPBE": 1.33, "optB86b-vdW": 1.34}, "vacancy's formation energy, eV": {"against pure Al": {"r²SCAN": 2.47, "PBEsol": 2.51, "RPBE": 2.12, "optB86b-vdW": 2.34}, "Pt-rich": {"r²SCAN": 1.02, "PBEsol": 1.21, "RPBE": 0.8, "optB86b-vdW": 1.01}, "Al-rich": {"r²SCAN": 2.47, "PBEsol": 2.51, "RPBE": 2.12, "optB86b-vdW": 2.34}}, "activation energy with equilibrium vacancies, eV": {"Pt-rich": {"r²SCAN": 2.4, "PBEsol": 2.52, "RPBE": 2.02, "optB86b-vdW": 2.23}, "Al-rich": {"r²SCAN": 3.85, "PBEsol": 3.82, "RPBE": 3.34, "optB86b-vdW": 3.56}}, "binding energy of the lowest pair, eV": {"r²SCAN": 0.14, "PBEsol": 0.13, "RPBE": 0.11, "optB86b-vdW": 0.11}, "activation energy at a fixed concentration of vacancies, eV": {"r²SCAN": 1.38, "PBEsol": 1.31, "RPBE": 1.22, "optB86b-vdW": 1.22}, "r²SCAN binding energy of a pair 5.11 Å apart, eV": 0.05, "the path's highest hop that moves the guest": {"in which": "the guest moves 3.04 Å", "its top over the lowest pair, eV": {"r²SCAN": 1.52, "PBEsol": 1.44, "RPBE": 1.33, "optB86b-vdW": 1.34}}, "directions": "That barrier is for travel in all three dimensions.", "agreement": "r²SCAN, PBEsol, RPBE and optB86b-vdW put the migration barrier from 1.33 to 1.52 eV, a spread of 12% of r²SCAN's value."}, "rates": {"about": "Each is log₁₀ of a rate in s⁻¹, as ν exp(−E/kT) with that functional's energy. ν is 5.2 THz, the frequency in a sine-shaped well of the limiting hop's r²SCAN height, length and mass. That leaves out the entropy and the number of equivalent hops, which can add two or more decades, and an error of 0.1 eV is 0.75 decades at 400 °C.", "one pair's passages over the highest saddle": {"100 °C": {"r²SCAN": -7.7, "PBEsol": -6.7, "RPBE": -5.2, "optB86b-vdW": -5.3}, "400 °C": {"r²SCAN": 1.4, "PBEsol": 2.0, "RPBE": 2.8, "optB86b-vdW": 2.7}, "800 °C": {"r²SCAN": 5.6, "PBEsol": 6.0, "RPBE": 6.5, "optB86b-vdW": 6.4}}}, "the lowest form, in r²SCAN": {"form": "The guest is on a site of Al, 0.04 Å from its centre. Empty site: Al (3.0 Å from the guest).", "guest's nearest atoms' distances, Å": {"Pt": [2.47, 2.47, 2.5, 2.5], "Al": [2.91, 2.93, 2.93, 2.93, 2.93]}, "guest's Bader charge, e": 0.77, "guest's Bader volume, Å³": 14.3, "guest's moment, μB": 0.0, "relaxation volume, Å³": -9.0, "atoms around the guest (x y z from it, Å)": "Pt -1.39 -1.50 1.39; Pt 1.39 -1.50 -1.39; Pt 1.45 1.42 1.45; Pt -1.45 1.42 -1.45; Al 0.00 2.91 0.00; Al -2.93 -0.06 -0.03; Al 0.03 -0.06 2.93; Al -0.02 -0.06 -2.93; Al 2.93 -0.06 0.02"}, "the highest saddle, in r²SCAN": {"on a hop in which": "the guest moves 3.04 Å", "guest's nearest atoms' distances, Å": {"Pt": [2.3, 2.3], "Al": [2.98, 2.98, 2.98, 2.98]}, "guest's Bader charge, e": 0.93, "guest's Bader volume, Å³": 16.1, "guest's moment, μB": 0.0, "relaxation volume, Å³": -3.7, "atoms around the guest (x y z from it, Å)": "Pt 1.09 0.00 -2.02; Pt -2.02 0.00 1.10; Al 2.55 1.47 -0.47; Al 2.55 -1.47 -0.47; Al -0.47 1.47 2.55; Al -0.47 -1.47 2.55; Pt 0.98 -2.83 0.99; Pt 0.98 2.83 0.99"}, "path": {"about": "Energies here are r²SCAN's with the quicker settings, over form A, which is the lowest with the final ones. These hops can be repeated without end, and each round advances the guest by 2.09 Å along [1 1 0] on average.", "forms": {"A": {"energy, eV": 0.0, "form": "The guest is on a site of Al, 0.04 Å from its centre. Empty site: Al (3.0 Å from the guest)."}, "B": {"energy, eV": 0.13, "form": "The guest is on a site of Al, 0.03 Å from its centre. Empty site: Al (4.2 Å from the guest)."}}, "hops": [{"from": "A", "to": "B", "in which": "an atom of Al moves 2.93 Å", "top, eV": 1.08}, {"from": "B", "to": "A", "in which": "an atom of Al moves 2.93 Å", "top, eV": 1.08}, {"from": "A", "to": "A", "in which": "the guest moves 3.04 Å", "top, eV": 1.47}]}, "run_times": ["r²SCAN relaxation of the perfect supercell, in our DFT code (96 atoms): 54 s on 16 vCPUs (Intel Xeon).", "r²SCAN single points at the full cutoff, on the fine mesh with a search for lower electronic states, and on the coarse mesh, in our DFT code, 6 runs (95 to 96 atoms): 28 to 35 s each on one H100.", "single points in PBEsol, RPBE, optB86b-vdW, in our DFT code, 4 runs (95 to 96 atoms): 9 to 20 s each on one H100.", "relaxations of a reference crystal or molecule in each functional, in our DFT code, 8 runs (1 to 8 atoms): 6 to 31 s each on 8 vCPUs (AMD EPYC).", "a search for forms and paths with the learned potential PET-OMat-S 1.0, which only proposes structures (95 atoms): 430 s on 8 vCPUs (Intel Xeon).", "a stretch of the search for the lowest path, which is many r²SCAN relaxations and elastic bands, in our DFT code (95 atoms): 81 s on one H100.", "a search for single sites' forms with the learned potential PET-OMat-S 1.0, which only proposes structures, 2 runs (95 to 96 atoms): 73 to 190 s each on 4 vCPUs (AMD EPYC, Intel Xeon).", "r²SCAN relaxations of one site, in our DFT code, 2 runs (95 to 96 atoms): 23 to 28 s each on 8 vCPUs (AMD EPYC, AMD EPYC 9755)."]}